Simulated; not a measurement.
{"formula": "Ca2AlRhO6", "space_group": "P2_1/c", "property": "plasma frequency and Fermi velocity", "method": {"name": "r²SCAN", "program": "The DFT code and BoltzTraP2 26.3.1", "known_error": "In our tests on 28 metals, its plasma frequencies missed the measured ones by 13% in the median and were mostly too high, most of all in the magnets Fe and FeSn, at 1.7 and 2.6 times the measured."}, "notes": ["BoltzTraP2 interpolated the bands from 275 irreducible k-points. The sums over the Fermi surface are at 300 K, without spin–orbit coupling. The plasma frequency is Drude's, unscreened. All electrons are taken to have one mean free path λ, which isn't calculated. Correlations that make electrons heavier are left out.", "These are the figures of the magnetic order that is given, and can change much with that order.", "The remaining notes are on the crystal's structure and ground state.", "Without a U, r²SCAN can turn an insulating oxide or halide with moments into a metal.", "r²SCAN can give a metal moments that are too large, or that the real one lacks, and can choose the wrong order."], "caution": "The crystal's structure or ground state is in some doubt; see the notes after the results.", "structure": {"cell": {"a": 5.297, "b": 5.363, "c": 9.189, "beta": 125.19}, "sites": [["Ca", "4e", 0.2577, 0.0426, 0.749], ["Al", "2a", 0, 0, 0], ["Rh", "2d", 0.5, 0, 0.5], ["O", "4e", 0.1712, 0.0147, 0.2457], ["O", "4e", 0.2431, 0.7139, 0.0387], ["O", "4e", 0.3262, 0.2059, 0.0389]], "relaxed_in": "r²SCAN", "starting_structure": "a calculated one from the Alexandria database"}, "values": {"plasma_frequency_eV": 1.76, "rms_fermi_velocity_1e5_m_per_s": 1.92, "resistivity_times_mean_free_path_1e-16_ohm_m2": 33.3, "lowest_plasma_frequency_eV": 1.66, "highest_plasma_frequency_eV": 1.87, "resistivity_times_mean_free_path_along_best_axis_1e-16_ohm_m2": 30.0, "resistivity_times_mean_free_path_along_worst_axis_1e-16_ohm_m2": 36.1, "spin_polarisation_of_current_percent": -100}, "ground_state": {"method": "r²SCAN", "program": "dft", "energy_above_hull_meV_per_atom": 24, "magnetic_order": "ferromagnetic"}, "notes_on_the_results": {"notes": ["The plasma frequency is 1.87 eV along b, 1.75 at 9° from the normal to the ab plane and 1.66 at 9° from a, with a root mean square of 1.76.", "The resistivity times λ is 30.0 × 10⁻¹⁶ Ω m² along b, 34.3 at 4° from the normal to the ab plane and 36.1 at 4° from a, with a harmonic mean of 33.3.", "The mean plasma frequency is 0.01 eV for the majority spin and 1.76 eV for the minority spin, which add in squares. In these sums the two spins have 0.00 and 0.34 states per eV and atom. With one relaxation time, the current's spin polarisation is 100%, in favour of the minority spin.", "The remaining notes are on the crystal's structure and ground state.", "The ground state leaves out spin–orbit coupling, which is strong on Rh, and can change or remove the moments, and with them the order and any gap."]}, "run_times": {"this_property": ["r²SCAN single point with band energies, 3 runs (20 atoms, 480 k-points, spin-polarised): from 56 s (bands at 104 k-points) to 1.7 min (bands at 320 k-points) on 16 vCPUs (AMD EPYC), summing to 3.9 min.", "BoltzTraP2, band interpolation and Boltzmann transport, 2 runs (20 atoms, 8 bands): 4 s (104 irreducible k-points) and 4 s (275 irreducible k-points) on 4 vCPUs (Intel Xeon).", "Together these used 63 vCPU-minutes."]}}